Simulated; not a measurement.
{"formula": "Rh2NiSn", "space_group": "I4/mmm", "property": "optical response and colour of a metal", "method": {"name": "r²SCAN", "program": "dft", "known_error": "In our tests on 21 metals, its reflectance near 633 nm missed the measured one by 4 percentage points in the median, but by 19 to 28 in copper, TiN and AuAl₂, and in an earlier test by 38 in VN."}, "notes": ["The spectrum is that of independent particles, without local fields or spin–orbit coupling. The free electrons' damping isn't calculated, but taken as 0.1 eV. The transitions between bands are smeared by 0.1 eV, and their lifetimes, which would smooth peaks and dips, are left out.", "A reflectance is a flat surface's at normal incidence, and the colour is that of its mirror reflection in daylight. They and ε are means over polarisations. The film is free-standing and has that mean ε, and the sunlight is AM1.5G. The sphere is far smaller than the wavelength, and a value for a range is a mean over photon energy.", "These are the figures of the magnetic order that is given, and can change much with that order. The plasma energy and colour can be far off if the moments are false.", "The lowest plasmon is taken as the first energy at which ε₁ rises through zero with an ε₂ under 2, or under 5 if that zero is sharp. The strongest peak of energy loss can lie far higher. Over 8 eV ε₁ often grazes zero, so the plasmon can be many eV wide, and another zero could have counted. Its energy hasn't been tested against measurement.", "The remaining notes are on the crystal's structure and ground state.", "r²SCAN can give a metal moments that are too large, or that the real one lacks, and can choose the wrong order."], "structure": {"cell": {"a": 4.082, "c": 6.947}, "sites": [["Rh", "4d", 0, 0.5, 0.25], ["Ni", "2a", 0, 0, 0], ["Sn", "2b", 0, 0, 0.5]], "relaxed_in": "r²SCAN", "starting_structure": "a guess, made by putting other elements into another crystal's structure, and relaxing or resizing it with learned potentials"}, "values": {"unscreened_plasma_energy_of_free_electrons_eV": 5.09, "least_unscreened_plasma_energy_over_polarisations_eV": 4.47, "polarisation_of_plasmon_and_onset": "along c", "lowest_plasmon_eV": 16.5, "interband_onset_eV": null, "reflectance_percent": {"450 nm": 56, "550 nm": 61, "633 nm": 60, "650 nm": 60}, "permittivity_at_633_nm": {"ε1": -1.9, "ε2": 28}, "interband_ε2": {"0.5 eV": 27, "0.75 eV": 21, "1 eV": 28, "1.25 eV": 31, "1.5 eV": 28, "2 eV": 28, "3 eV": 13, "5 eV": 6.1}, "plasmonic_quality_−ε1/ε2_at_633_nm": 0.07, "colour_CIELAB": {"L*": 82, "a*": 0, "b*": 5, "C*": 5}, "sunlight_absorbed_by_an_opaque_piece_percent": 39, "daylight_through_a_10_nm_film_percent": 20, "width_of_hyperbolic_range_eV": 0.0, "absorption_of_a_small_sphere_in_water_um2_per_um3": {"400 to 700 nm": 15, "700 to 1350 nm": 4.7}, "mean_interband_ε2_from_800_to_2500_nm": 27}, "ground_state": {"method": "r²SCAN", "program": "dft", "energy_above_hull_meV_per_atom": 0, "magnetic_order": "ferromagnetic"}, "notes_on_the_results": {"notes": ["The free electrons' plasma energy is 5.09 eV (4.5 across c and 6.1 along c). The plasmon is given for light polarised along c, where the crystal conducts best. That polarisation's ε₁ first rises through zero at 1.32 eV, but with an ε₂ of 26 that is too damped to count as a plasmon. The lowest zero that is sharp, or has little loss, is the plasmon at 16.50 eV.", "Up to 8 eV, the mean ε₂ of the transitions between bands has local peaks of 32 at 1.2 eV and 7.1 at 6.1 eV. For light polarised along c, the ε₂ of the transitions between bands is already over 1 at 0.3 eV, the lowest energy that is looked at, so no onset is given. A clear window, in which it stays under 1 just above the plasmon, is looked for only where the plasmon lies under 5 eV.", "At 633 nm, depending on the polarisation, it reflects 59% across c and 63% along c, a contrast of 3 points by the unrounded values.", "The absorption of a small sphere of it in water has no strong, clear peak between 0.5 and 5 eV, but rises to 63 μm² per μm³ by 5 eV. The sphere's plasmon needs ε₁ near −3.5 and a small ε₂.", "From 6.20 eV to 7.63 eV, ε₁ is negative for one polarisation and positive for another, and that is the widest of several such stretches. But to count as hyperbolic it has to be larger in size than ε₂ in both, and no such range is 0.05 eV wide. Within that stretch it comes nearest at 6.48 eV, where ε is 0.63 + 6.0i across c and −0.63 + 6.0i along c."]}, "run_times": {"this_property": ["r²SCAN single point with independent-particle optics (4 atoms, 3,888 k-points, 972-point k-mesh for the optics, 69 bands, k·p interpolation between the k-points, spin-polarised): 1.8 min on 4 vCPUs (AMD EPYC)."]}}